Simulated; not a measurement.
{"formula": "Gd3NiSi2", "space_group": "Pnma", "property": "Mössbauer parameters", "of": {"nucleus": "155Gd"}, "method": {"name": "r²SCAN", "program": "dft", "known_error": "In our tests its isomer shifts missed 17 measured ones by 0.02 mm/s on average, of a range of 0.7."}, "notes": ["The parameters are for atoms at rest. Velocities are for the γ ray of 86.5 keV. The coupling is eQVzz, for the ground level's tabulated quadrupole moment Q of +1270 mb (Stone, IAEA, INDC(NDS)-0833, 2021). A site's number counts its element's sites in the structure's order.", "The isomer shift is against a source in SmPd₃, from the density at the nucleus by a straight line that is fitted to the measured shifts of 17 sites. Thirteen of those sites are in closely related silicides, and none is in an oxide. In our tests on three metals, Vzz was 0.4 to 1.6 times the measured one.", "Spin–orbit coupling is left out, which can move the gradients at and beside Gd. In our tests it moved some heavy elements' by next to nothing, and Bi's in Bi₂Se₃ by over half.", "The gradients are those of the magnetic state, whose order, uneven filling of the orbitals or slight distortion can give a site a gradient or an asymmetry that the structure's symmetry forbids.", "Where the asymmetry is near 1, the signs and Vzz's axis say little.", "The remaining notes are on the crystal's structure and ground state.", "r²SCAN can choose the wrong magnetic order in a metal."], "values": {"sites": {"Gd1": {"isomer_shift_mm_per_s": 0.4, "quadrupole_coupling_mm_per_s": 3.14, "Vzz_1e21_V_per_m2": 7.13, "asymmetry": 0.9, "Vzz_axis": "towards a neighbouring Si"}, "Gd2": {"isomer_shift_mm_per_s": 0.33, "quadrupole_coupling_mm_per_s": -4.97, "Vzz_1e21_V_per_m2": -11.3, "asymmetry": 0.7, "Vzz_axis": "towards a neighbouring Si"}, "Gd3": {"isomer_shift_mm_per_s": 0.35, "quadrupole_coupling_mm_per_s": 5.92, "Vzz_1e21_V_per_m2": 13.5, "asymmetry": 0.46, "Vzz_axis": "at 71° to its shortest bond (to Ni)"}}, "mean_isomer_shift_mm_per_s": 0.36}, "structure": {"cell": {"a": 11.446, "b": 4.1, "c": 11.454}, "sites": [["Gd", "4c", 0.0582, 0.25, 0.1243], ["Gd", "4c", 0.2116, 0.25, 0.8028], ["Gd", "4c", 0.3825, 0.25, 0.0587], ["Ni", "4c", 0.1297, 0.25, 0.3668], ["Si", "4c", 0.3007, 0.25, 0.4919], ["Si", "4c", 0.4708, 0.25, 0.8146]], "relaxed_in": "r²SCAN", "starting_structure": "a measured one from the Crystallography Open Database"}, "ground_state": {"method": "r²SCAN", "program": "dft", "energy_above_hull_meV_per_atom": 0, "magnetic_order": "ferromagnetic"}, "notes_on_the_results": {"notes": ["No hyperfine field is given, since in our tests at Eu and Gd its contact part was 3 to 8 times the whole measured field."]}, "run_times": {"this_property": ["r²SCAN single point with electric field gradients, 2 runs (24 atoms, spin-polarised): 99 s (162 k-points) and 4.1 min (352 k-points) on 16 vCPUs (AMD EPYC)."]}}